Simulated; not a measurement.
{"formula": "La9Mg3Co2", "space_group": "P-3m1", "property": "plasma frequency and Fermi velocity", "method": {"name": "r²SCAN", "program": "The DFT code and BoltzTraP2 26.3.1", "known_error": "In our tests on 28 metals, its plasma frequencies missed the measured ones by 13% in the median and were mostly too high, most of all in the magnets Fe and FeSn, at 1.7 and 2.6 times the measured."}, "notes": ["BoltzTraP2 interpolated the bands from 2839 irreducible k-points. The sums over the Fermi surface are at 300 K, without spin–orbit coupling. The plasma frequency is Drude's, unscreened. All electrons are taken to have one mean free path λ, which isn't calculated. Correlations that make electrons heavier are left out.", "These are the figures of the magnetic order that is given, and can change much with that order.", "The remaining notes are on the crystal's structure and ground state.", "r²SCAN puts the magnetic metals Cr, Fe and Co too low in energy beside many of their compounds, so one that has been made can seem unstable, most of all where that element is among its competing phases."], "caution": "The crystal's structure or ground state is in some doubt; see the notes after the results.", "structure": {"cell": {"a": 7.561, "c": 9.235}, "sites": [["La", "3e", 0.5, 0, 0], ["La", "6i", 0.1645, 0.8355, 0.3333], ["Mg", "1a", 0, 0, 0], ["Mg", "2d", "1/3", "2/3", 0.6572], ["Co", "2d", "1/3", "2/3", 0.1721]], "relaxed_in": "r²SCAN", "starting_structure": "a calculated one from the Alexandria database"}, "values": {"plasma_frequency_eV": 2.73, "rms_fermi_velocity_1e5_m_per_s": 2.54, "resistivity_times_mean_free_path_1e-16_ohm_m2": 18.5, "lowest_plasma_frequency_eV": 2.69, "highest_plasma_frequency_eV": 2.83, "resistivity_times_mean_free_path_along_best_axis_1e-16_ohm_m2": 16.8, "resistivity_times_mean_free_path_along_worst_axis_1e-16_ohm_m2": 19.6, "spin_polarisation_of_current_percent": -24}, "ground_state": {"method": "r²SCAN", "program": "dft", "energy_above_hull_meV_per_atom": 53, "magnetic_order": "ferromagnetic", "kind_of_order_is_decided_in_this_method": false}, "notes_on_the_results": {"notes": ["The plasma frequency is 2.69 eV in the ab plane and 2.83 along c, with a root mean square of 2.73.", "The resistivity times λ is 19.6 × 10⁻¹⁶ Ω m² in the ab plane and 16.8 along c, with a harmonic mean of 18.5.", "The mean plasma frequency is 1.68 eV for the majority spin and 2.16 eV for the minority spin, which add in squares. In these sums the two spins have 0.72 and 0.72 states per eV and atom, with root-mean-square velocities of 2.21 and 2.84 × 10⁵ m/s. With one relaxation time, the current's spin polarisation is 24%, in favour of the minority spin.", "The remaining notes are on the crystal's structure and ground state.", "The magnetic order is undecided, since the lowest states are too close to rank with confidence. DFT often gives a metal weak moments that the real one lacks, so this one's may not be real."]}, "run_times": {"this_property": ["r²SCAN single point with band energies, 16 runs (14 atoms, 243 k-points, spin-polarised): from 52 s (bands at 24 k-points) to 2.4 min (bands at 567 k-points) on 16 vCPUs (AMD EPYC), summing to 30 min.", "BoltzTraP2, band interpolation and Boltzmann transport, 6 runs (14 atoms): from 4 s (24 bands, 131 irreducible k-points) to 61 s (24 bands, 2,839 irreducible k-points) on 4 vCPUs (AMD EPYC), summing to 96 s.", "Together these used 8.2 vCPU-hours."]}}